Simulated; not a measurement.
{"formula": "Ti5Rh", "space_group": "Cmmm", "property": "Bader charges", "method": {"name": "r²SCAN, with Bader's analysis of the density", "program": "our DFT code", "known_error": "In our tests on over 100 crystals, our DFT code's and VASP's mean charges of an element differed by 0.01 e in the median, and by about 0.3 e at most, in perchlorates, where our DFT code's match a calculation with all the electrons."}, "notes": ["Sites are numbered by element in the order of the structure's list, and are given only where an element's atoms differ by 0.05 e or more.", "A Bader charge is not an oxidation state: in a salt it's usually smaller, and in an alloy it also counts how the atoms share the space.", "Our own script averages the atoms' charges, and gives any maximum of the density on a bond between two like atoms of a non-metal or metalloid to those atoms.", "Electrons between the atoms, as in an electride, count as an atom's unless the density has a maximum there.", "The remaining notes are on the crystal's structure and ground state.", "r²SCAN can give a metal moments that are too large, or that the real one lacks, and can choose the wrong order."], "caution": "The crystal's structure or ground state is in some doubt; see the notes after the results.", "values": {"mean_charges_e": {"Ti": 0.43, "Rh": -2.17}, "charges_of_unlike_sites_e": {"Ti1": 0.86, "Ti2": 0.15, "Ti3": 0.5}, "mean_basin_volumes_Å3": {"Ti": 14.6, "Rh": 24.6}}, "structure": {"cell": {"a": 3.137, "b": 13.833, "c": 4.49}, "sites": [["Ti", "2a", 0, 0, 0], ["Ti", "4i", 0, 0.3326, 0], ["Ti", "4j", 0, 0.1602, 0.5], ["Rh", "2c", 0.5, 0, 0.5]], "relaxed_in": "r²SCAN", "starting_structure": "a calculated one from the Alexandria database"}, "ground_state": {"method": "r²SCAN", "program": "our DFT code", "energy_above_hull_meV_per_atom": 62, "magnetic_order": "antiferromagnetic"}, "notes_on_the_results": {"notes": ["The remaining notes are on the crystal's structure and ground state.", "Another structure of this formula, one from Alexandria in space group P4/mmm, lies 12 meV per atom below the crystal.", "In its magnetic order, a distortion strains the crystal by up to 1.0% and shifts atoms by up to 0.02 Å, which is averaged out in the structure that is given."]}, "run_times": {"this_property": ["Our DFT code, r²SCAN single point with Bader charges (12 atoms, 480 k-points, spin-polarised): 81 s on 16 vCPUs (Intel Xeon)."]}}